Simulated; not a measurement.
{"subject": "Ge with Bi on 0.781% of the Ge sites (3.4×10²⁰ cm⁻³)", "series": ["Dopants on 0.781% of the Ge sites of Ge (3.4×10²⁰ cm⁻³)", "Bi in Ge"], "host": {"name": "Ge", "space_group": "Fd-3m", "conventional_vectors_ang": {"a": [5.676, 0.0, 0.0], "b": [0.0, 5.676, 0.0], "c": [0.0, 0.0, 5.676]}, "about": "Its lattice was relaxed beforehand in our DFT code, with r²SCAN. Its conduction edge is taken at L, whose valleys hold nearly all of its electrons, though at this lattice most of these methods put the valley at Γ a little lower.", "conduction_edge_at": "L", "valence_edge_at": "Γ"}, "cell": {"about": "One neutral dopant in a periodic cell with the undoped lattice, so the dopants form an ordered array, all of them substitutional, with no pairs, clusters or compensating defects. It doesn't show whether so much can be dissolved, or how much of it would be active in a real sample. In particular, one neutral dopant can't form a negative DX centre by taking another's electron.", "formula": "Ge127Bi", "nearest_dopants_apart_ang": 16.1, "vectors_ang": [[0.0, 11.353, 11.353], [11.353, 0.0, 11.353], [11.353, 11.353, 0.0]]}, "structure": {"method": "r²SCAN in VASP 6.6.1 (our patched build), on a k-mesh of 3×3×3, through Γ, with our own optimiser. PBEsol first relaxed 6 starts with no symmetry in a cell of 64 atoms: the dopant on its site, with its neighbours moved out or in, with a bond broken in either of two ways, and shaken. r²SCAN then relaxed the lowest few there, each with the symmetry that it nearly had, and the best once more with no symmetry and a bond stretched. The lowest, and up to three others that might be lower at this concentration, were then relaxed in this cell. A form with less symmetry is taken only if it's lower by about 0.03 eV. In r²SCAN, a dopant whose valence differs from the replaced atom's began with a moment, and unless one is given lost it, or was lower without it. A hybrid's own relaxation, which wasn't run, might trap a carrier that this leaves free.", "site": "Ge site, beside 4 Ge", "point_group": "-43m", "keeps_the_site's_symmetry": true, "dopant's_move_ang": 0.0, "bonds_ang": ["Ge 2.690", "Ge 2.690", "Ge 2.690", "Ge 2.690"], "the_replaced_atom's_bonds_ang": ["Ge 2.458", "Ge 2.458", "Ge 2.458", "Ge 2.458"], "atoms_near_the_dopant_ang": ["Bi 0.000 0.000 0.000", "Ge -1.553 1.553 1.553", "Ge 1.553 -1.553 1.553", "Ge -1.553 -1.553 -1.553", "Ge 1.553 1.553 -1.553", "Ge 2.877 2.877 0.014", "Ge -2.877 -2.877 0.014", "Ge 2.877 0.014 2.877", "Ge -0.014 -2.877 2.877", "Ge -2.877 0.014 -2.877", "Ge -0.014 2.877 -2.877", "Ge 0.014 2.877 2.877", "Ge -2.877 -0.014 2.877", "Ge -2.877 2.877 -0.014", "Ge 0.014 -2.877 -2.877", "Ge 2.877 -0.014 -2.877", "Ge 2.877 -2.877 -0.014"]}, "lattice_strain": {"method": "r²SCAN in VASP 6.6.1 (our patched build): the doped cell's stress, less the undoped cell's and corrected for the plane waves' cutoff and the forces left on its atoms, over the host's stiffness. This is the strain that would free the cell, to first order, averaged over the dopant's orientations. It includes the free carriers' own effect. The bands below are at the undoped lattice, and the gap's further change is the undoped host's under this strain, in r²SCAN.", "known_error": "Against measured lattices, for 17 dopants in Si, Ge, diamond, GaAs, GaSb and two oxides, the median error in the strain over the dopants' density was 0.25 Å³, or 9%, with every sign right, which passed our check. In those oxides, Nb's in SrTiO₃ was 1% too large, and Sn's in In₂O₃ 37% too small. It has no layered host. ", "mean_linear_strain_percent": 0.273, "linear_strain_over_the_dopants'_density_ang3": 7.99, "gap's_further_change_eV": -0.028}, "bands": {"method": "Each method is a self-consistent run in VASP 6.6.1 (our patched build) on the structure above, with a Gaussian smearing of 0.08 eV and no spin–orbit coupling. Our own script unfolds its orbitals by projecting them on the host's Bloch states. A doped cell's band edge is where most of the weight of the host's edge state has gone, so the dopant's own states may lie in the gap beyond it. Where the dopant splits degenerate states, an edge or valley is the mean of those that fold onto one k-point of the cell. Changes are from the same cell with no dopant, and an edge's own shift is against the mean potential at the cores of the host's atoms beyond the dopant's neighbours. A share on an atom is that of the weight within all the atoms' spheres. Carriers count as free where over half of their orbital (or 35%, if that gives a whole number of them) lies on the host's few states nearest the edge, or nearly all on its nearest dozen, and the edge itself holds some. Two filled orbitals that share one such state evenly count as one. The plane waves reach 330 eV, with the PAW files Bi_d_GW and Ge_GW. The undoped host's Fermi surface for that many carriers comes from fine k-meshes of its primitive cell, in the same method, at 0 K, and gives the rigid bands' values. The unfolded band's shift and slope at 2 pairs of k-points then give the values with the dopant, and those with the same carriers in a uniform background in its place. Those points lie away from the array's Bragg planes, on HSE06's surface for the nearest of 0.5, 1, 2 or 3 carriers in the cell. An ordered array also slows an orbital just by mixing in the host's states that it folds nearby, as a random alloy wouldn't. So the slope is divided by that which the same mixture of up to 14 of the nearest would have in the rigid bands. The Fermi level and the edges keep the array's repulsion between those states, except among nearly level ones, whose mean is taken. The optical mass is ne²/ε₀ωp², with ωp unscreened, so a measured plasma edge lies lower by about √ε∞. It has no enhancement by phonons. None of these functionals has the carriers' dynamical screening, which narrows a real doped crystal's gap, and only the hybrid has part of their exchange. The absorption edge is the lowest vertical transition that the carriers don't block, whether or not it's allowed, with no excitons or band tails. The band that holds no carriers is taken to shift as its edge does. The array folds host states near the conduction edge onto each other, and the dopant's self-consistent potential mixes them. The scattering potential is the root-mean-square matrix element between those that first become nearly level, about 0.02 eV from the edge and 0.96 Å⁻¹ apart, times the cell's volume. Where a second band is nearly level at the same wavevector, the mean includes the element with it too, which may be zero by symmetry. In the Born approximation the rate of scattering between them goes as its square. It isn't a mobility, and says nothing of scattering between other states. It's left out where the dopant mixes them strongly with further levels.", "known_error": "The masses missed our check against measured plasma energies: for 10 pairs of host and dopant, HSE06's median error was 32%, and the meta-GGAs' 19 to 34%. In HSE06, Mo in In₂O₃ got no mass, and counts as a miss. P in Ge was within 1%, Sn in In₂O₃ about 10% too light, C in GaAs 45% too heavy, and Nb in SrTiO₃ 65% too light. Two labs' masses for Al in ZnO themselves differ by a factor of 1.8. The rise of the absorption edge, or of the Fermi level over the valence edge, missed our check: for 10 donors in oxides and GaN, HSE06's was always above the measured one, by a median of 0.24 eV, or 82%, and the meta-GGAs' by 0.23 to 0.29 eV. It had the right order in 39 of the 41 pairs of one lab's samples that differ by over 0.05 eV. The gap's narrowing by carriers missed our check: for Si in β-Ga₂O₃ and Zn in GaAs, HSE06 gave only about 12% of that inferred from measurements, and the meta-GGAs about 5%. In our tests on F in ZnO and Al in Si, a cutoff of 620 eV with finer grids moved the meta-GGAs' change of gap, Fermi level and mass by at most 1%. For Al in 54 atoms of Si, a finer k-mesh moved HSE06's by 3%, 1% and under 1%. The array's shape matters. For 147 dopants in two shapes of cell, scaled to one concentration, r²SCAN's change of gap differed by a median of 0.012 eV (28% of it), and for one in ten by over 0.04 eV, or more than its own size. Between two shapes of cell, for 120 donors and acceptors in r²SCAN, the dopant's effect on the Fermi level differed by a median of 0.006 eV (2% of its depth), and for one in ten by over 0.04 eV (9%). Its effect on the mass differed by under 4% of the mass for nine in ten. ", "HSE06, a screened hybrid": {"k_mesh": "2×2×2, through Γ", "spin": "It was run without spin.", "outcome": "Each dopant gives 1 free electron to the host's conduction band, or 3.4×10²⁰ cm⁻³.", "undoped_gap_eV": 0.736, "gap_change_eV": -0.037, "conduction_edge": {"shift_eV": -0.061, "weight_kept_percent": 96, "on_the_dopant_percent": 1.9, "split_between": [{"shift_eV": -0.171, "weight_percent": 19}, {"shift_eV": -0.032, "weight_percent": 75}]}, "valence_edge": {"shift_eV": -0.024, "weight_kept_percent": 100, "on_the_dopant_percent": 1.0}, "next_valleys": [{"band": "conduction", "at": "Γ", "from_the_edge_when_undoped_eV": -0.041, "change_eV": 0.009}, {"band": "conduction", "at": "0.81 of the way from Γ to X", "from_the_edge_when_undoped_eV": 0.322, "change_eV": 0.007}], "free_electrons": {"with_the_dopant": {"fermi_level_above_the_conduction_edge_eV": 0.285, "fermi_level_above_the_valence_edge_eV": 0.984, "absorption_edge's_rise_eV": 0.292, "optical_mass_in_electron_masses": 0.148, "unscreened_plasma_energy_eV": 1.78}, "undoped_in_a_uniform_background": {"gap_change_eV": -0.015, "fermi_level_above_the_conduction_edge_eV": 0.295, "absorption_edge's_rise_eV": 0.324, "optical_mass_in_electron_masses": 0.144, "unscreened_plasma_energy_eV": 1.81}, "undoped_with_rigid_bands": {"fermi_level_above_the_conduction_edge_eV": 0.293, "absorption_edge's_rise_eV": 0.337, "optical_mass_in_electron_masses": 0.145, "unscreened_plasma_energy_eV": 1.81, "states_at_the_fermi_level_per_eV_cm3": 2e+21}}, "band_at_the_fermi_surface": {"slope_over_the_undoped_band's": 0.98, "at_each_pair_of_k_points": [0.98, 0.98], "with_only_the_seven_nearest_put_down_to_the_array": 0.97, "with_the_array's_own_slowing": 0.91, "weight_kept_percent": 81, "on_the_dopant_percent": 4.9, "mostly_in_its_shell": "s", "on_the_replaced_atom_when_undoped_percent": 0.8}, "scattering_potential_for_electrons_eV_ang3": 42.0, "notes": ["In this method the undoped conduction band has another state 0.03 eV further into the gap than the edge that is followed, and so a narrower gap than is given."]}, "r²SCAN, a meta-GGA": {"k_mesh": "5×5×5, through Γ", "spin": "It was run without spin.", "outcome": "Each dopant gives 1 free electron to the host's conduction band, or 3.4×10²⁰ cm⁻³.", "undoped_gap_eV": 0.448, "gap_change_eV": -0.024, "conduction_edge": {"shift_eV": -0.044, "weight_kept_percent": 96, "on_the_dopant_percent": 1.7, "split_between": [{"shift_eV": -0.144, "weight_percent": 17}, {"shift_eV": -0.019, "weight_percent": 75}]}, "valence_edge": {"shift_eV": -0.021, "weight_kept_percent": 99, "on_the_dopant_percent": 1.0}, "next_valleys": [{"band": "conduction", "at": "Γ", "from_the_edge_when_undoped_eV": -0.062, "change_eV": 0.012}, {"band": "conduction", "at": "0.81 of the way from Γ to X", "from_the_edge_when_undoped_eV": 0.346, "change_eV": 0.0}], "free_electrons": {"with_the_dopant": {"fermi_level_above_the_conduction_edge_eV": 0.292, "fermi_level_above_the_valence_edge_eV": 0.716, "absorption_edge's_rise_eV": 0.338, "optical_mass_in_electron_masses": 0.148, "unscreened_plasma_energy_eV": 1.79}, "undoped_in_a_uniform_background": {"gap_change_eV": -0.003, "fermi_level_above_the_conduction_edge_eV": 0.291, "absorption_edge's_rise_eV": 0.358, "optical_mass_in_electron_masses": 0.144, "unscreened_plasma_energy_eV": 1.81}, "undoped_with_rigid_bands": {"fermi_level_above_the_conduction_edge_eV": 0.291, "absorption_edge's_rise_eV": 0.361, "optical_mass_in_electron_masses": 0.144, "unscreened_plasma_energy_eV": 1.81, "states_at_the_fermi_level_per_eV_cm3": 1.9e+21}, "rigid_bands'_change_with_spin_orbit_coupling": {"fermi_level's_depth_eV": 0.0, "optical_mass_percent": 0}}, "band_at_the_fermi_surface": {"slope_over_the_undoped_band's": 0.98, "at_each_pair_of_k_points": [0.98, 0.98], "with_only_the_seven_nearest_put_down_to_the_array": 0.97, "with_the_array's_own_slowing": 0.92, "weight_kept_percent": 96, "on_the_dopant_percent": 4.2, "mostly_in_its_shell": "s", "on_the_replaced_atom_when_undoped_percent": 0.8}, "scattering_potential_for_electrons_eV_ang3": 34.0, "notes": ["In this method the undoped conduction band has another state 0.06 eV further into the gap than the edge that is followed, and so a narrower gap than is given."]}, "TASK, a meta-GGA made for band gaps": {"k_mesh": "5×5×5, through Γ", "spin": "It was run without spin.", "outcome": "Each dopant gives 1 free electron to the host's conduction band, or 3.4×10²⁰ cm⁻³.", "undoped_gap_eV": 0.785, "gap_change_eV": -0.034, "conduction_edge": {"shift_eV": -0.055, "weight_kept_percent": 95, "on_the_dopant_percent": 1.9, "split_between": [{"shift_eV": -0.194, "weight_percent": 16}, {"shift_eV": -0.021, "weight_percent": 74}]}, "valence_edge": {"shift_eV": -0.02, "weight_kept_percent": 100, "on_the_dopant_percent": 1.1}, "next_valleys": [{"band": "conduction", "at": "Γ", "from_the_edge_when_undoped_eV": -0.077, "change_eV": 0.016}, {"band": "conduction", "at": "0.81 of the way from Γ to X", "from_the_edge_when_undoped_eV": 0.439, "change_eV": -0.008}], "free_electrons": {"with_the_dopant": {"fermi_level_above_the_conduction_edge_eV": 0.275, "fermi_level_above_the_valence_edge_eV": 1.026, "absorption_edge's_rise_eV": 0.33, "optical_mass_in_electron_masses": 0.156, "unscreened_plasma_energy_eV": 1.74}, "undoped_in_a_uniform_background": {"gap_change_eV": -0.006, "fermi_level_above_the_conduction_edge_eV": 0.276, "absorption_edge's_rise_eV": 0.359, "optical_mass_in_electron_masses": 0.148, "unscreened_plasma_energy_eV": 1.78}, "undoped_with_rigid_bands": {"fermi_level_above_the_conduction_edge_eV": 0.275, "absorption_edge's_rise_eV": 0.364, "optical_mass_in_electron_masses": 0.148, "unscreened_plasma_energy_eV": 1.78, "states_at_the_fermi_level_per_eV_cm3": 2e+21}}, "band_at_the_fermi_surface": {"slope_over_the_undoped_band's": 0.95, "at_each_pair_of_k_points": [0.95, 0.95], "with_only_the_seven_nearest_put_down_to_the_array": 0.94, "with_the_array's_own_slowing": 0.87, "weight_kept_percent": 94, "on_the_dopant_percent": 5.6, "mostly_in_its_shell": "s", "on_the_replaced_atom_when_undoped_percent": 0.8}, "scattering_potential_for_electrons_eV_ang3": 51.0, "notes": ["In this method the undoped conduction band has another state 0.08 eV further into the gap than the edge that is followed, and so a narrower gap than is given."]}, "LAK, a meta-GGA made for gaps and bonding": {"k_mesh": "5×5×5, through Γ", "spin": "It was run without spin.", "outcome": "Each dopant gives 1 free electron to the host's conduction band, or 3.4×10²⁰ cm⁻³.", "undoped_gap_eV": 0.754, "gap_change_eV": -0.033, "conduction_edge": {"shift_eV": -0.05, "weight_kept_percent": 95, "on_the_dopant_percent": 2.2, "split_between": [{"shift_eV": -0.178, "weight_percent": 19}, {"shift_eV": -0.019, "weight_percent": 76}]}, "valence_edge": {"shift_eV": -0.017, "weight_kept_percent": 100, "on_the_dopant_percent": 1.1}, "next_valleys": [{"band": "conduction", "at": "Γ", "from_the_edge_when_undoped_eV": 0.032, "change_eV": 0.007}, {"band": "conduction", "at": "0.81 of the way from Γ to X", "from_the_edge_when_undoped_eV": 0.3, "change_eV": 0.003}], "free_electrons": {"with_the_dopant": {"fermi_level_above_the_conduction_edge_eV": 0.255, "fermi_level_above_the_valence_edge_eV": 0.976, "absorption_edge's_rise_eV": 0.197, "optical_mass_in_electron_masses": 0.166, "unscreened_plasma_energy_eV": 1.68}, "undoped_in_a_uniform_background": {"gap_change_eV": -0.004, "fermi_level_above_the_conduction_edge_eV": 0.271, "absorption_edge's_rise_eV": 0.242, "optical_mass_in_electron_masses": 0.157, "unscreened_plasma_energy_eV": 1.73}, "undoped_with_rigid_bands": {"fermi_level_above_the_conduction_edge_eV": 0.271, "absorption_edge's_rise_eV": 0.246, "optical_mass_in_electron_masses": 0.157, "unscreened_plasma_energy_eV": 1.73, "states_at_the_fermi_level_per_eV_cm3": 2.1e+21}}, "band_at_the_fermi_surface": {"slope_over_the_undoped_band's": 0.95, "at_each_pair_of_k_points": [0.95, 0.95], "with_only_the_seven_nearest_put_down_to_the_array": 0.93, "with_the_array's_own_slowing": 0.84, "weight_kept_percent": 69, "on_the_dopant_percent": 6.7, "mostly_in_its_shell": "s", "on_the_replaced_atom_when_undoped_percent": 0.8}, "scattering_potential_for_electrons_eV_ang3": 57.0, "notes": ["The mass with the dopant is rough, and may change much with the cell, since the band keeps only 69% of its weight at the sampled k-points."]}, "agreement": "The methods agree on the number of free carriers. At the undoped lattice the gap narrows in HSE06, r²SCAN, TASK and LAK. Against the rigid bands', the optical mass changes by no more than 8% in HSE06, r²SCAN, TASK and LAK."}, "run_times": ["PBEsol relaxation of a doped cell in VASP, 6 runs (64 atoms): 152 to 335 s each on 8 vCPUs (AMD EPYC, Intel Xeon).", "r²SCAN relaxation of a doped cell in VASP (64 atoms): 499 s on 16 vCPUs (AMD EPYC).", "r²SCAN relaxation of a doped cell in VASP, 2 runs (64 to 128 atoms): 765 to 1,067 s each on 32 vCPUs (AMD EPYC, Intel Xeon).", "r²SCAN bands of the doped cell in VASP (128 atoms): 1,368 s on 32 vCPUs (Intel Xeon).", "r²SCAN stress of the doped cell in VASP (128 atoms): 5,372 s on 32 vCPUs (AMD EPYC).", "r²SCAN stress of the undoped cell in VASP (128 atoms): 1,614 s on 32 vCPUs (Intel Xeon).", "r²SCAN bands of the undoped cell in VASP (128 atoms): 1,692 s on 32 vCPUs (AMD EPYC).", "r²SCAN bands of the undoped cell with carriers in a uniform background in VASP (128 atoms): 1,301 s on 32 vCPUs (AMD EPYC).", "TASK bands of the doped cell in VASP (128 atoms): 2,075 s on 32 vCPUs (AMD EPYC).", "TASK bands of the undoped cell in VASP (128 atoms): 1,490 s on 32 vCPUs (AMD EPYC).", "TASK bands of the undoped cell with carriers in a uniform background in VASP (128 atoms): 929 s on 32 vCPUs (AMD EPYC).", "LAK bands of the doped cell in VASP (128 atoms): 1,167 s on 32 vCPUs (AMD EPYC).", "LAK bands of the undoped cell in VASP (128 atoms): 1,293 s on 32 vCPUs (AMD EPYC).", "LAK bands of the undoped cell with carriers in a uniform background in VASP (128 atoms): 904 s on 32 vCPUs (AMD EPYC).", "HSE06 bands of the doped cell in VASP (128 atoms): 15,210 s on 32 vCPUs (AMD EPYC).", "HSE06 bands of the undoped cell in VASP (128 atoms): 10,877 s on 32 vCPUs (AMD EPYC).", "HSE06 bands of the undoped cell with carriers in a uniform background in VASP (128 atoms): 9,371 s on 32 vCPUs (Intel Xeon)."]}